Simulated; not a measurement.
{"formula": "Gd3InO6", "space_group": "Cmc2_1", "property": "lattice thermal conductivity", "of": {"temperature_K": 300}, "method": {"name": "the phonons' Boltzmann equation with three-phonon, four-phonon and isotope scattering but none by spins, and wave-like tunnelling between branches, on forces from r²SCAN", "program": "The DFT code, phono3py 4.13 and FourPhonon 1.3, with our own scripts for the force constants", "known_error": "In our test of r²SCAN near 300 K on 44 crystals that are bonded in three dimensions, it lay typically 13% above single crystals' measured values and 50% above polycrystals', and one in ten was off by a factor of 2. None of those was a metal or a magnet, or held hydrogen."}, "notes": ["The crystal is taken as perfectly ordered, and any mixing of its elements on one kind of site, as in a solid solution, would usually lower the conductivity, and greatly if their masses differ widely.", "The conductivity is a mean over directions, for the perfect lattice as it is at 0 K, whether or not that survives to this temperature.", "The force constants were fitted to the forces in 70 randomly displaced supercells, with Born charges found by perturbation theory with PBEsol, on the crystal as relaxed in that.", "The forces are those of the antiferromagnetic state that was calculated, at 0 K. Heat that the spins carry is left out, and so is their scattering of phonons. That scattering would lower the lattice's part, above all where the spins are disordered. In our test at 300 K, MnF₂, MnO and MnTe, and NiO and Fe₂O₃ with a U, came out at 0.7 to 1.4 times their measured conductivities, but Cr₂O₃ at 3.4 times.", "The strongest bonds set the cubic forces' share, which says little of a loosely held atom.", "The carriers' medians are weighted by the heat that each mode carries, and that of the free path needn't be the product of the other two. These medians follow whichever modes still carry the heat, so more scattering can raise them.", "Branches are counted from the lowest at each wavevector.", "The phonons' mesh has 450 wavevectors, and a listed mode's share of the heat is that of all its equivalent wavevectors together. The modes nearest Γ also stand for the longer waves that the mesh misses, so their shares, and those of the lowest frequencies, depend on the mesh.", "Tunnelling between branches is in the conductivity, and is left out of the shares of the heat and of the medians.", "An element's sites are numbered in the order in which the structure lists them.", "The heat capacity and the diffusivity too are the vibrations' alone.", "Wavevectors q are in the reciprocal axes of the conventional cell.", "The remaining notes are on the crystal's structure and ground state.", "The gap in r²SCAN is typically 20 to 30% too narrow, by our tests.", "r²SCAN can choose the wrong magnetic order, or give one to a crystal that really has none."], "caution": "The crystal's structure or ground state is in some doubt; see the notes after the results.", "values": {"conductivity_W_per_m_K": 4.2, "conductivity_by_axis_W_per_m_K": {"a": 3.5, "b": 3.8, "c": 5.2}, "isotopically_pure_conductivity_W_per_m_K": 4.2, "conductivity_in_100_nm_grains_W_per_m_K": 2.7, "conductivity_by_axis_within_one_100_nm_grain_W_per_m_K": {"a": 2.4, "b": 2.4, "c": 3.3}, "frequency_below_which_heat_is_carried_in_100_nm_grains_cm-1": {"50%": 59, "90%": 194}, "percent_of_heat_by_the_lowest_three_branches_in_100_nm_grains": 57, "lattice_thermal_diffusivity_mm2_per_s": 1.8, "isochoric_heat_capacity_MJ_per_m3_K": 2.37, "heat_carriers": {"median_free_path_nm": 50, "median_speed_km_per_s": 2.5, "median_lifetime_ps": 16, "percent_of_heat_capacity_that_carries_half_the_heat": 0.48}, "frequency_below_which_heat_is_carried_cm-1": {"50%": 46, "90%": 142}, "percent_of_heat_by_frequency_cm-1": {"0 to 50": 56, "50 to 75": 17, "75 to 100": 9, "100 to 125": 6, "125 to 150": 3, "150 to 175": 2, "175 to 200": 1, "200 to 225": 1, "225 to 250": 1, "over 250": 5}, "percent_of_heat_by_branch": {"1": 18, "2": 29, "3": 24, "4": 4, "5": 5, "6": 1, "7 to 60": 19}, "modes_that_carry_the_most_heat": [{"branch": 3, "at": "q = (0, 0, 1/9)", "equivalent_wavevectors": 2, "frequency_cm-1": 40, "speed_km_per_s": 6.0, "lifetime_ps": 52, "percent_of_heat": 5.8}, {"branch": 2, "at": "q = (0, 1/5, 1/9)", "equivalent_wavevectors": 4, "frequency_cm-1": 29, "speed_km_per_s": 3.2, "lifetime_ps": 66, "percent_of_heat": 3.5}, {"branch": 3, "at": "q = (0, 1/5, 1/9)", "equivalent_wavevectors": 4, "frequency_cm-1": 46, "speed_km_per_s": 5.2, "lifetime_ps": 24, "percent_of_heat": 3.3}, {"branch": 3, "at": "q = (0, 1/5, 0)", "equivalent_wavevectors": 2, "frequency_cm-1": 30, "speed_km_per_s": 5.0, "lifetime_ps": 47, "percent_of_heat": 3.1}, {"branch": 3, "at": "q = (1/5, 0, 0)", "equivalent_wavevectors": 2, "frequency_cm-1": 40, "speed_km_per_s": 5.2, "lifetime_ps": 30, "percent_of_heat": 2.9}, {"branch": 3, "at": "q = (1/5, 0, 1/9)", "equivalent_wavevectors": 4, "frequency_cm-1": 51, "speed_km_per_s": 4.9, "lifetime_ps": 20, "percent_of_heat": 2.6}, {"branch": 1, "at": "q = (1/5, 1/5, 1/9)", "equivalent_wavevectors": 8, "frequency_cm-1": 31, "speed_km_per_s": 2.6, "lifetime_ps": 37, "percent_of_heat": 2.4}, {"branch": 2, "at": "q = (1/5, 0, 1/9)", "equivalent_wavevectors": 4, "frequency_cm-1": 31, "speed_km_per_s": 3.0, "lifetime_ps": 46, "percent_of_heat": 2.3}], "heat_capacity_weighted_anharmonic_linewidth_percent_of_frequency": 2.2, "cubic_forces_at_classical_thermal_displacements_percent_of_harmonic": 17, "four_phonon_percent_of_heat_carrying_phonons_scattering": 7, "tunnelling_percent_of_conductivity": 9}, "structure": {"cell": {"a": 9.037, "b": 11.318, "c": 5.633}, "sites": [["Gd", "4a", 0, 0.1014, 0], ["Gd", "8b", 0.1957, 0.3939, 0.0521], ["In", "4a", 0, 0.3166, 0.5689], ["O", "4a", 0, 0.2807, 0.2169], ["O", "4a", 0, 0.4734, 0.7641], ["O", "8b", 0.1604, 0.0176, 0.2757], ["O", "8b", 0.1635, 0.2347, 0.7705]], "relaxed_in": "r²SCAN", "starting_structure": "a calculated one from the Alexandria database"}, "ground_state": {"method": "r²SCAN", "program": "dft", "energy_above_hull_meV_per_atom": 45, "magnetic_order": "antiferromagnetic", "kind_of_order_is_decided_in_this_method": false}, "notes_on_the_results": {"notes": ["The conductivity would be 7% higher without four-phonon scattering, and unchanged in the relaxation-time approximation.", "Our own correction for the longest sound waves, which phono3py's mesh samples poorly, gives 15% of the conductivity.", "The grains' walls are taken to scatter every phonon. The conductivity in grains includes 0.39 W/(m K) of tunnelling, which was calculated again with the walls' scattering added to the modes' widths. The values by axis within one grain include tunnelling.", "Tunnelling isn't calculated again for the mean values without four-phonon scattering and with one isotope of each element, but is held at 0.39 W/(m K).", "By the fitted force constants, the lowest optical mode at Γ is 59 cm⁻¹, with 48% of its kinetic energy on Gd (43% on Gd2) and 46% on In; and the lowest mode of the waves that double the cell, at q = (1/2, 1/2, 0), is 52 cm⁻¹, with 47% of its kinetic energy on Gd (35% on Gd2 and 12% on Gd1), 41% on In and 12% on O. A mode can be low because its atoms are heavy, so these shares needn't show which atom is held most loosely.", "A separate calculation of its harmonic spectrum, by frozen waves, found no imaginary mode at its own wavevectors.", "The remaining notes are on the crystal's structure and ground state.", "Another structure of this formula, one from the Materials Project in space group R-3, lies 37 meV per atom below the crystal.", "The magnetic order is undecided, since the lowest states are too close to rank with confidence.", "The gap depends on the order: in r²SCAN and on the same k-points, another state, with a net moment of 7.0 μB per formula unit, has a gap that is 0.07 eV wider."]}, "run_times": {"this_property": ["Drawing of randomly displaced supercells: 3 s on 4 vCPUs (Intel Xeon).", "r²SCAN single point, 74 runs (spin-polarised): from 18 s (60 atoms, 4 k-points) to 1.8 min (100 atoms, 2×2×2 k-mesh) on 16 vCPUs, summing to 56 min.", "PBEsol single point (20 atoms, 36 k-points, spin-polarised): 37 s on 4 vCPUs (AMD EPYC).", "PBEsol single point (20 atoms, 180 k-points, spin-polarised): 30 s on 16 vCPUs (AMD EPYC).", "PBEsol relaxation (20 atoms, 36 k-points, spin-polarised, 6 steps): 18 s on 16 vCPUs (AMD EPYC).", "PBEsol single point with band energies, 2 runs (20 atoms, 180 k-points, spin-polarised): 33 s (bands at 10 k-points) and 57 s (bands at 77 k-points) on 16 vCPUs (AMD EPYC).", "PBEsol DFPT permittivity and Born charges with their ground state (20 atoms, 54 k-points, 360-point k-mesh for the field's response in a reduced basis, spin-polarised): 11 min on 16 vCPUs (AMD EPYC).", "phono3py and FourPhonon, phonon Boltzmann transport with three-phonon scattering and randomly sampled four-phonon processes, after a fit of force constants to given forces (20 atoms, 450 three-phonon q-points): 5.5 min on 16 vCPUs (AMD EPYC).", "Together these used 20 vCPU-hours."]}}